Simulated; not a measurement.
{"formula": "InTiSbO6", "space_group": "P-31c", "property": "orbital make-up of the electronic states", "method": {"name": "r²SCAN, with Löwdin's projections of the states", "program": "our DFT code", "known_error": "In our tests on 61 crystals, our DFT code and VASP agreed within 0.05 eV on a centre and 1 point on a share nine times in ten, but another choice of orbitals often changes a share by 10 to 60% of itself, and typically moves a centre by 0.1 eV, or by 0.3 for an early metal's d and 0.7 for a metal's p."}, "notes": ["Our DFT code projects the states on free atoms' orbitals, made orthogonal by Löwdin's method, and our own script averages over energy, so counts and shares are approximate.", "A shell's centre is the mean energy of the middle 80% of its filled states, over all its element's atoms, and its marks are the means around their 10% and 90% points. Its count includes its share of the bonds, so a formally empty shell has one too.", "What a shell has below the lowest energy that is counted, as in the 2s bands of N, O and F, is left out, so its count can be short.", "Energies are from the valence-band top, and states are counted down to −12 eV, or −17 for In 5s and Sb 5s. A shell may have gaps between its marks, so its centre is a mean and needn't be a level. Weight in a distant band can pull a mark far out, and the centre too.", "The shares of the highest filled and the lowest empty state are means over any states that are degenerate with them. Those within 0.3 eV can differ, since a flatter band nearby can outweigh that state.", "The rest of the states lies in shells that aren't named, such as most elements' outer s, or in no orbital, as between the atoms. Most metals' empty p shells aren't projected on, so their neighbours' counts and shares take in part of that weight.", "These states are calculated without spin–orbit coupling, which would split In 5p and Sb 5p.", "The remaining notes are on the crystal's structure and ground state.", "In a wide-gap oxide of Ti, V, Nb, Ta, Mo or W, the gap in r²SCAN is typically 0 to 15% below the measured edge of absorption, by our tests."], "values": {"filled_shells": {"In 5s": {"electrons_per_atom": 0.5, "centre_eV": -4.94, "lower_mark_eV": -6.7, "upper_mark_eV": -2.8}, "In 5p": {"electrons_per_atom": 0.7, "centre_eV": -3.35, "lower_mark_eV": -5.3, "upper_mark_eV": -1.7}, "Ti 3d": {"electrons_per_atom": 1.9, "centre_eV": -2.92, "lower_mark_eV": -5.1, "upper_mark_eV": -1.1}, "Sb 5s": {"electrons_per_atom": 0.7, "centre_eV": -7.57, "lower_mark_eV": -8.0, "upper_mark_eV": -5.9}, "Sb 5p": {"electrons_per_atom": 1.0, "centre_eV": -4.33, "lower_mark_eV": -5.4, "upper_mark_eV": -2.6}, "O 2p": {"electrons_per_atom": 5.0, "centre_eV": -2.16, "lower_mark_eV": -4.9, "upper_mark_eV": -0.4}}, "shares_within_0.3_eV_of_the_valence_band_top_percent": {"O 2p": 97, "Ti 3d": 1, "the rest": 1}, "shares_within_0.3_eV_of_the_conduction_band_bottom_percent": {"Ti 3d": 73, "O 2p": 10, "Sb 5s": 7, "In 5s": 5, "In 5p": 1, "Sb 5p": 1, "the rest": 4}, "shares_of_the_highest_filled_state_percent": {"O 2p": 98, "the rest": 1}, "shares_of_the_lowest_empty_state_percent": {"Ti 3d": 29, "Sb 5s": 18, "In 5s": 15, "O 2p": 13, "the rest": 25}}, "structure": {"cell": {"a": 5.147, "c": 9.165}, "sites": [["In", "2b", 0, 0, 0], ["Ti", "2c", "1/3", "2/3", 0.25], ["Sb", "2d", "2/3", "1/3", 0.25], ["O", "12i", 0.0027, 0.3555, 0.1345]], "relaxed_in": "r²SCAN", "starting_structure": "a calculated one from the Alexandria database"}, "ground_state": {"method": "r²SCAN", "program": "our DFT code", "energy_above_hull_meV_per_atom": 48, "magnetic_order": "none"}, "run_times": {"this_property": ["Our DFT code, r²SCAN single point with density of states (18 atoms, 108 k-points, 1,014-point k-mesh for the density of states): 18 s on 16 vCPUs (AMD EPYC)."]}}